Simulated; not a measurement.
{"formula": "La2Pa2Se7", "space_group": "Imm2", "property": "band gap", "method": {"name": "HSE06, without phonons or spin–orbit coupling", "program": "dft", "known_error": "We have no test on such magnets, and in our tests on four magnetic dioxides of actinides HSE06 missed the measured gap by 0.3 eV on average."}, "notes": ["The least direct gap is taken within one spin.", "HSE06 with spin–orbit coupling isn't set up here for magnets.", "Spin–orbit coupling, which is left out, splits a partly filled f shell, and may change this gap markedly.", "Coordinates of k are in the reciprocal axes of the conventional cell.", "The remaining notes are on the crystal's structure and ground state.", "Few compounds of Pa have been made, so a missing competing phase is likelier than usual.", "A partly filled 5f shell has several states in r²SCAN, and a calculation can end in one that is up to 0.1 eV per atom above the lowest, with another gap and another ranking of the magnetic orders.", "r²SCAN puts the filled 5f levels of protactinium too high and the empty ones too low, which can close a gap, and then makes its magnetic order unreliable.", "r²SCAN+rVV10 can give a metal moments that are too large, or that the real one lacks, and can choose the wrong order."], "caution": "Some of these results are doubtful; see the notes after them.", "structure": {"cell": {"a": 4.153, "b": 14.98, "c": 9.169}, "sites": [["La", "4d", 0, 0.2368, 0], ["Pa", "2a", 0, 0, 0.2501], ["Pa", "2b", 0, 0.5, 0.2028], ["Se", "2a", 0, 0, 0.9306], ["Se", "4d", 0, 0.1055, 0.5219], ["Se", "4d", 0, 0.3204, 0.2969], ["Se", "4d", 0, 0.3686, 0.6998]], "relaxed_in": "r²SCAN+rVV10", "starting_structure": "a calculated one from the Alexandria database"}, "values": {"band_gap_eV": 0.64, "gap_type": "between opposite spins", "valence_top_at": "Γ", "conduction_bottom_at": "zone-boundary point k = (0, 1, 0)", "least_direct_gap_eV": 0.79, "least_direct_gap_at": "zone-boundary point k = (0, 1, 0)", "band_gap_with_spin_orbit_eV": null, "sizes_of_the_largest_moments_within_atomic_spheres_μB": {"Pa": 0.93}}, "ground_state": {"method": "r²SCAN+rVV10", "program": "dft", "energy_above_hull_meV_per_atom": 38, "band_gap_eV": 0.0, "band_gap_with_spin_orbit_eV": 0.0, "magnetic_order": "ferromagnetic", "kind_of_order_is_decided_in_this_method": false}, "notes_on_the_results": {"notes": ["The valence top is in the minority spin, and the conduction bottom in the other.", "HSE06's state is the lower of two that were found with the d or f orbitals filled differently, by 8 meV per atom.", "The structure was relaxed as a metal's, since r²SCAN+rVV10 leaves it no gap.", "The remaining notes are on the crystal's structure and ground state.", "The ground state's moments on protactinium are the spins alone, without the orbital moments that spin–orbit coupling brings. The real moments on protactinium, and their order, may be quite different, or they may vanish.", "The magnetic order is undecided, since the lowest states are too close to rank with confidence.", "Spin–orbit coupling takes the ground state's density of states at the Fermi level from 0.18 to 0.31 per eV per atom."]}, "run_times": {"this_property": ["HSE06 single point with band energies (11 atoms, 81 k-points, bands at 9 k-points, spin-polarised): 32 min on 16 vCPUs (Intel Xeon).", "HSE06 single point with band energies, 2 runs (11 atoms, 81 k-points, spin-polarised): 37 min (bands at 7 k-points) and 42 min (bands at 9 k-points) on 32 vCPUs (Intel Xeon).", "PBEsol+U single point, 2 runs (11 atoms, 16 k-points, spin-polarised): 19 to 42 s each on 4 vCPUs (Intel Xeon).", "PBEsol+U search for the lowest filling of the orbitals (11 atoms, 16 k-points, spin-polarised, light settings): 7.3 min on 4 vCPUs (Intel Xeon).", "Together these used 51 vCPU-hours."]}}